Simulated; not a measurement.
{"formula": "Mn2SnF6", "space_group": "P-31m", "property": "effective masses", "method": {"name": "r²SCAN+U without spin–orbit coupling or phonons, as the bare bands' conductivity masses, averaged over each edge's carriers at 300 K", "program": "The DFT code and BoltzTraP2 26.3.1"}, "notes": ["A carrier's mass is the harmonic mean over directions.", "The distance to the next band is the least at one k-point, among the states within 0.1 eV of the edge.", "Spin–orbit coupling on its heavy atoms can change the masses markedly.", "The moments are held in their order, which a real crystal may have lost at 300 K. Another order, even of nearly the same energy, can halve or double a heavy mass.", "These masses can depend strongly on the U, and with the same U two codes differed by a quarter in one of our tests. Real carriers in such a crystal may hop as small polarons, which are left out.", "The remaining notes are on the crystal's structure and ground state.", "In our tests on five chlorides and bromides, the gap in r²SCAN with a U was up to 1.5 eV too narrow. We have tested no fluoride, whose gap may be several eV too narrow.", "r²SCAN+U can choose the wrong magnetic order, or give one to a crystal that really has none."], "caution": "Some of these results are doubtful; see the notes after them.", "structure": {"cell": {"a": 5.593, "c": 4.993}, "sites": [["Mn", "2c", "1/3", "2/3", 0], ["Sn", "1b", 0, 0, 0.5], ["F", "6k", 0.3547, 0, 0.2231]], "relaxed_in": "r²SCAN+U (U = 1.7 eV on Mn)", "starting_structure": "a calculated one from the Alexandria database"}, "values": {"electron_mass_mₑ": 0.74, "electron_masses_by_direction_mₑ": {"in the ab plane": 0.78, "along c": 0.67}, "electron_density_of_states_mass_mₑ": 0.72, "effective_density_of_conduction_states_at_300_K_per_cm3": 1.5e+19, "distance_to_the_next_conduction_band_of_its_spin_eV": 1.12, "hole_mass_mₑ": 7.1, "hole_masses_by_direction_mₑ": {"in the ab plane": 7.8, "along c": 6.0}, "hole_density_of_states_mass_mₑ": 7.0, "effective_density_of_valence_states_at_300_K_per_cm3": 4.6e+20, "distance_to_the_next_valence_band_of_its_spin_eV": 0.1}, "ground_state": {"method": "r²SCAN+U", "program": "dft", "energy_above_hull_meV_per_atom": 68, "magnetic_order": "antiferromagnetic", "kind_of_order_is_decided_in_this_method": false}, "notes_on_the_results": {"notes": ["The magnetic cell is twice as large as the crystal's primitive cell. That folds the bands, so the next band can be the same one, brought from another wavevector.", "The remaining notes are on the crystal's structure and ground state.", "The magnetic order is undecided, since the lowest states are too close to rank with confidence.", "The gap depends on the order: in r²SCAN+U and on the same k-points, another state, with a net moment of 10.0 μB per formula unit, has a gap that is 0.46 eV narrower."], "on_the_method": {"known_error": "We have no test on magnets or on bands as narrow as its holes', whose masses depend strongly on the functional and the U, and whose real carriers often hop as small polarons."}}, "run_times": {"this_property": ["r²SCAN+U single point with band energies, 6 runs (18 atoms, 196 k-points, spin-polarised): from 7 s (bands at 1 k-point) to 57 s (bands at 320 k-points) on 16 vCPUs (AMD EPYC), summing to 2.6 min.", "BoltzTraP2, band interpolation and Boltzmann transport (18 atoms, 10 bands, 133 irreducible k-points): 7 s on 4 vCPUs (AMD EPYC).", "Together these used 43 vCPU-minutes."]}}